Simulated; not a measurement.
{"subject": "A step of wet etching: the B–O bond of B(OH)₂–OSi(OH)₃, attacked in water by F⁻, with 3 further water molecules", "context": "The cluster is a free molecule that stands for one site of borosilicate glass, with no lattice to hold it. The etchant is met in ammonium fluoride and buffered HF. Clusters and etchants are crossed systematically, so this needn't be a workable etch, and one step's rate isn't a film's etch rate.", "cluster_smiles": "O[Si](O)(O)[O:2][B:1](O)O", "etchant_smiles": "[F-:3]", "numbered_atoms": "1 is the centre, 2 leaves it, and 3 or an atom like it attacks. Protons on N, O, S and halogens are free to move, so the names are of the starting forms.", "total_charge": -1, "method": {"search": "A learned potential (OrbMol-v2), with a correction for the solvent that we fitted to DFT, searched at random for the complexes, intermediates and saddles, with protons passing directly or by way of the other molecules. It kept only paths on which the named etchant breaks the named bond, though a water may bind the centre too, and which leave the cluster's other bonds whole. So an attack by another of the molecules, on another bond or on a capping group may be faster. Most of that search ran on a quicker network that we taught to copy the potential, which then refined the lowest. All structures are closed shells, so no path by way of radicals, or of the solid's own electrons and holes, was searched.", "structures_and_vibrations": "B3LYP-D4 in PySCF, in a C-PCM continuum of water with SMD's radii (but at least 2 Å for metals), then converged the lowest candidates, followed each saddle downhill to both its ends by relaxations in short steps, and gave the vibrations, by differences of its forces. Its basis is def2-SVP on H to F, and def2-TZVP on heavier atoms without the main groups' f functions, with diffuse functions on N, chalcogens and halogens. Every structure, vibration and energy here is from DFT or beyond. ", "energies": "Final energies are single points by PySCF, in the def2-TZVPD basis with density fitting, in SMD's continuum of water at 25 °C, with SMD18's radii for Br and I and at least 2 Å for each metal. Elements past Kr have def2's scalar-relativistic core potentials, and there is no other relativity, no spin–orbit coupling and no counterpoise correction. The second continuum is C-PCM, with 1.2 times the van der Waals radii (1.32 Å for H, and at least 2.4 Å for metals) and no surface tensions. The values in a vacuum are on the same structures. There most ions with two or more negative charges don't bind their last electrons, which only the basis holds in. CCSD(T) is a composite estimate of its basis limit in a vacuum, with ωB97M-V's solvation energy added: Hartree–Fock in quadruple zeta, MP2's correlation extrapolated from triple and quadruple zeta (both by PySCF), and Psi4's DLPNO-CCSD(T) less its local MP2 in triple zeta, with its normal cut-offs, but for a tight one on pairs and looser ones on triples. The bases are jun-cc-pV(n+d)Z for H, B to F and Al to Cl, cc-pwCVnZ for the d block, and aug-cc-pwCVnZ less its highest diffuse shell for the heavier p block, with core potentials from Cu on. The d block's outer cores and the heavier p block's d shells are correlated, and other cores are frozen. On 14 small reactions of ours, the local approximation was 0.014 eV (0.6% of their mean size) from canonical CCSD(T) on average, and at most 0.04 eV (3%), and bound every complex a little too weakly.", "charges_and_bond_orders": "Charges, Wiberg's bond orders (both in intrinsic atomic orbitals) and frontier levels are ωB97M-V's in SMD. Atoms are numbered by their lines in that point's own structure, and angles are in degrees.", "free_energies": "A free energy adds to each method's energy the zero-point and thermal terms of a rigid rotor and harmonic oscillator, with Grimme's free-rotor entropy for soft modes, at 1 mol/L. Each state is the lowest arrangement that was found for it, with no symmetry number or entropy of conformers, so values are for one bond. Changes of conformer and of hydrogen bonds, the moves of protons away from an intermediate's centre or within the reactants' and products' complexes, and a metal's uptake of water are all taken to be fast.", "barriers_and_rates": "The barrier is the largest rise in free energy along the path, from the separate reactants, their complex, or any intermediate that is reached before that rise's top. B3LYP-D4, with estimated thermal terms, judges which minima off the path are so reached. But where such a minimum seemed deep enough to raise the barrier, and its way in lay within about 30 kJ/mol of that top, ωB97M-V at 25 °C settles it for all methods. Every method's barrier is along the path that is lowest by ωB97M-V, which needn't be its own lowest. Rates are Eyring's, with no tunnelling or recrossing. The continuum is that of pure water at 25 °C at every temperature, which is a rough stand-in for a hot or concentrated bath, and its own entropy is counted in the energy. Bringing molecules together costs a gas's entropy here, so a barrier from the separate reactants probably grows too fast with temperature, by roughly 15 kJ/mol in 100 K, and these rates give no reliable activation energy."}, "known_errors": "These calculations missed their check against measurements, in every method. On 31 measured rates of molecules in water, ωB97M-V's barriers are 13 kJ/mol (17%) off on average, which is over a hundredfold in rate. It orders 49 of 53 clearly different pairs of molecules' rates rightly, but its differences are about as far off as the measured ones are large. Against 19 etch rates of Si, Ge and their compounds, each taken as one site's barrier, it's 27 kJ/mol (30%) off, and orders only 16 of 21 clear pairs rightly, so it doesn't predict selectivities. Its 22 activation energies are 30 kJ/mol (51%) too low on average. No molecule tested an oxidation, fluoride's attack on Si, or any bond of Si or Ge but Si–O, and nothing tested HfO₂, ZrO₂, a low-k film or any III–V compound but AlN. For four reactions of fluoroborates, ωB97M-V's barriers are 16 kJ/mol (17%) off on average. In our own tests, three new searches in place of the one, with an earlier and less thorough way of following them up, moved 102 barriers by 4 kJ/mol (6%) on average, 13 of them by over 10, and by at most 26. Converging and vibrating the structures again in a triple-zeta basis on every atom moved 21 smaller cases' barriers by 1.2 kJ/mol (1.4%) on average, and by at most 4. The forces leave out the grid's response. Adding it, on a finer grid, moved 34 structures' free energies by 0.3 kJ/mol on average (0.4% of a typical barrier), and by at most 3.", "separate_reactants": {"about": "The zero of every level is the cluster alone at 1 mol/L, and the etchant together with its waters at 1 mol/L, each in the continuum.", "cluster": {"centre": "B2", "centre's_charge": 0.99, "centre's_neighbours": [{"atoms": "B2–O4", "group": "O(Si), which leaves", "length_ang": 1.375, "bond_order": 0.94, "charge": -0.89, "hydrogen_bonds_accepted": 0}, {"atoms": "B2–O1", "group": "OH", "length_ang": 1.367, "bond_order": 1.01, "charge": -0.75, "hydrogen_bonds_accepted": 0, "angle_from_the_leaving_atom": 121}, {"atoms": "B2–O3", "group": "OH", "length_ang": 1.369, "bond_order": 1.0, "charge": -0.75, "hydrogen_bonds_accepted": 0, "angle_from_the_leaving_atom": 119}], "highest_filled_eV": -11.565, "lowest_empty_eV": 0.49}, "etchant_with_its_waters": {"molecules": "F⁻ + 3 H₂O", "highest_filled_eV": -11.043, "imaginary_modes_counted_as_real_per_cm": ["44i"]}}, "mechanism": "associative: the centre takes a new group, and the bond breaks afterwards", "lowest_path_found": [{"point": "the reactants' complex", "molecules": "BSiH₅O₆ + F⁻ + 3 H₂O", "free_energy_at_25_C_kJ_per_mol": {"ωB97M-V": 9.4, "PBE0-D3(BJ)": 1.6, "r²SCAN-D4": -2.2, "LC-ωPBE-D3(BJ)": 13.5, "CCSD(T)": 13.0, "ωB97M-V in C-PCM": -0.3}, "energy_without_thermal_terms_by_ωB97M-V_kJ_per_mol": -68.6, "centre": "B6", "centre's_charge": 0.96, "centre's_neighbours": [{"atoms": "B6–O5", "group": "O(Si), which leaves", "length_ang": 1.372, "bond_order": 0.96, "charge": -0.88, "hydrogen_bonds_accepted": 0}, {"atoms": "B6–O7", "group": "OH", "length_ang": 1.376, "bond_order": 1.0, "charge": -0.74, "hydrogen_bonds_accepted": 0, "angle_from_the_leaving_atom": 119}, {"atoms": "B6–O8", "group": "OH", "length_ang": 1.366, "bond_order": 1.01, "charge": -0.76, "hydrogen_bonds_accepted": 1, "angle_from_the_leaving_atom": 125}]}, {"point": "saddle 1", "what": "Between the two ends of its descents, B6–F9 forms.", "unstable_mode_per_cm": "238i", "that_mode_mostly_changes": ["B6–F9"], "free_energy_at_25_C_kJ_per_mol": {"ωB97M-V": 29.6, "PBE0-D3(BJ)": 30.5, "r²SCAN-D4": 21.9, "LC-ωPBE-D3(BJ)": 37.4, "CCSD(T)": 36.0, "ωB97M-V in C-PCM": 23.1}, "energy_without_thermal_terms_by_ωB97M-V_kJ_per_mol": -48.6, "centre": "B6", "centre's_charge": 0.93, "centre's_neighbours": [{"atoms": "B6–O5", "group": "O(Si), which leaves", "length_ang": 1.393, "bond_order": 0.91, "charge": -0.89, "hydrogen_bonds_accepted": 0}, {"atoms": "B6–O7", "group": "OH", "length_ang": 1.389, "bond_order": 0.95, "charge": -0.76, "hydrogen_bonds_accepted": 0, "angle_from_the_leaving_atom": 119}, {"atoms": "B6–O8", "group": "OH", "length_ang": 1.399, "bond_order": 0.91, "charge": -0.73, "hydrogen_bonds_accepted": 1, "angle_from_the_leaving_atom": 117}, {"atoms": "B6–F9", "group": "F", "length_ang": 2.04, "bond_order": 0.23, "charge": -0.65, "hydrogen_bonds_accepted": 2, "angle_from_the_leaving_atom": 98}]}, {"point": "intermediate 1", "what": "an adduct", "molecules": "BSiH₅O₆F⁻ + 3 H₂O", "free_energy_at_25_C_kJ_per_mol": {"ωB97M-V": -0.3, "PBE0-D3(BJ)": -0.2, "r²SCAN-D4": -4.6, "LC-ωPBE-D3(BJ)": 5.3, "CCSD(T)": 0.4, "ωB97M-V in C-PCM": -10.0}, "energy_without_thermal_terms_by_ωB97M-V_kJ_per_mol": -80.0, "centre": "B6", "centre's_charge": 0.94, "centre's_neighbours": [{"atoms": "B6–O5", "group": "O(Si), which leaves", "length_ang": 1.452, "bond_order": 0.79, "charge": -0.92, "hydrogen_bonds_accepted": 0}, {"atoms": "B6–O7", "group": "OH", "length_ang": 1.483, "bond_order": 0.73, "charge": -0.77, "hydrogen_bonds_accepted": 2, "angle_from_the_leaving_atom": 109}, {"atoms": "B6–O8", "group": "OH", "length_ang": 1.466, "bond_order": 0.79, "charge": -0.78, "hydrogen_bonds_accepted": 1, "angle_from_the_leaving_atom": 110}, {"atoms": "B6–F9", "group": "F", "length_ang": 1.446, "bond_order": 0.68, "charge": -0.54, "hydrogen_bonds_accepted": 0, "angle_from_the_leaving_atom": 108}]}, {"point": "saddle 2", "what": "Between the two ends of its descents, B6–O5 breaks.", "unstable_mode_per_cm": "138i", "that_mode_mostly_changes": ["O5–B6"], "free_energy_at_25_C_kJ_per_mol": {"ωB97M-V": 63.3, "PBE0-D3(BJ)": 64.9, "r²SCAN-D4": 53.9, "LC-ωPBE-D3(BJ)": 74.7, "CCSD(T)": 68.4, "ωB97M-V in C-PCM": 55.1}, "energy_without_thermal_terms_by_ωB97M-V_kJ_per_mol": -10.7, "centre": "B6", "centre's_charge": 0.98, "centre's_neighbours": [{"atoms": "B6–O5", "group": "O(Si), which leaves", "length_ang": 2.274, "bond_order": 0.17, "charge": -1.03, "hydrogen_bonds_accepted": 2}, {"atoms": "B6–O7", "group": "OH", "length_ang": 1.371, "bond_order": 0.99, "charge": -0.77, "hydrogen_bonds_accepted": 0, "angle_from_the_leaving_atom": 95}, {"atoms": "B6–O8", "group": "OH", "length_ang": 1.368, "bond_order": 0.99, "charge": -0.76, "hydrogen_bonds_accepted": 1, "angle_from_the_leaving_atom": 101}, {"atoms": "B6–F9", "group": "F", "length_ang": 1.375, "bond_order": 0.79, "charge": -0.47, "hydrogen_bonds_accepted": 0, "angle_from_the_leaving_atom": 93}]}, {"point": "the products' complex", "molecules": "SiH₄O₄ + BH₃O₃F⁻ + 2 H₂O", "free_energy_at_25_C_kJ_per_mol": {"ωB97M-V": 9.0, "PBE0-D3(BJ)": 6.6, "r²SCAN-D4": 2.6, "LC-ωPBE-D3(BJ)": 13.8, "CCSD(T)": 10.8, "ωB97M-V in C-PCM": -1.2}, "energy_without_thermal_terms_by_ωB97M-V_kJ_per_mol": -74.0, "centre": "B6", "centre's_charge": 0.96, "centre's_neighbours": [{"atoms": "B6–O5", "group": "OH(Si), which leaves", "length_ang": 3.515, "bond_order": 0, "charge": -0.95, "hydrogen_bonds_accepted": 0}, {"atoms": "B6–O7", "group": "OH", "length_ang": 1.465, "bond_order": 0.77, "charge": -0.79, "hydrogen_bonds_accepted": 1}, {"atoms": "B6–O8", "group": "OH", "length_ang": 1.465, "bond_order": 0.77, "charge": -0.79, "hydrogen_bonds_accepted": 1}, {"atoms": "B6–F9", "group": "F", "length_ang": 1.45, "bond_order": 0.69, "charge": -0.54, "hydrogen_bonds_accepted": 0}, {"atoms": "B6–O11", "group": "OH", "length_ang": 1.468, "bond_order": 0.77, "charge": -0.78, "hydrogen_bonds_accepted": 1}]}], "barrier": {"at_25_C_kJ_per_mol": {"ωB97M-V": 63.6, "PBE0-D3(BJ)": 65.1, "r²SCAN-D4": 58.5, "LC-ωPBE-D3(BJ)": 74.7, "CCSD(T)": 68.4, "ωB97M-V in C-PCM": 65.2}, "range_over_the_methods_kJ_per_mol": 16.2, "that_range_as_percent_of_ωB97M-V's_barrier": 25, "by_ωB97M-V_it_runs": "from intermediate 1 to saddle 2", "its_parts_by_ωB97M-V_kJ_per_mol": {"energy_in_a_vacuum": 22.8, "the_continuum": 46.5, "zero_point_energy": -4.9, "thermal_enthalpy": 0.6, "minus_T_times_entropy": -1.5}, "the_same_rise_by_the_structures'_B3LYP-D4_kJ_per_mol": 62.5}, "rates": [{"celsius": 25, "barrier_by_ωB97M-V_kJ_per_mol": 63.6, "log10_of_the_rate_per_second_with_1_mol_per_L_of_etchant": {"ωB97M-V": 1.7, "PBE0-D3(BJ)": 1.4, "r²SCAN-D4": 2.6, "LC-ωPBE-D3(BJ)": -0.3, "CCSD(T)": 0.8, "ωB97M-V in C-PCM": 1.4}, "log10_of_the_dilute_rate_constant_from_the_separate_reactants_by_ωB97M-V_L_per_mol_s": 1.7}, {"celsius": 80, "barrier_by_ωB97M-V_kJ_per_mol": 75.1, "log10_of_the_rate_per_second_with_1_mol_per_L_of_etchant": {"ωB97M-V": 1.8, "PBE0-D3(BJ)": 1.5, "r²SCAN-D4": 3.1, "LC-ωPBE-D3(BJ)": 0.1, "CCSD(T)": 1.0, "ωB97M-V in C-PCM": 3.0}}], "another_path": {"mechanism": "associative: the centre takes a new group, and the bond breaks afterwards", "points": ["the reactants' complex", "saddle 1", "intermediate 1", {"point": "saddle 3", "what": "Between the two ends of its descents, H18 moves from O10 to O5.", "unstable_mode_per_cm": "616i", "that_mode_mostly_changes": ["O10–H18", "O5–H18"], "free_energy_at_25_C_kJ_per_mol": {"ωB97M-V": 70.6, "PBE0-D3(BJ)": 64.4, "r²SCAN-D4": 55.2, "LC-ωPBE-D3(BJ)": 73.9, "CCSD(T)": 77.2, "ωB97M-V in C-PCM": 68.6}, "energy_without_thermal_terms_by_ωB97M-V_kJ_per_mol": -5.1, "centre": "B6", "centre's_charge": 0.94, "centre's_neighbours": [{"atoms": "B6–O5", "group": "OH(Si), which leaves", "length_ang": 1.525, "bond_order": 0.65, "charge": -0.82, "hydrogen_bonds_accepted": 0}, {"atoms": "B6–O7", "group": "OH", "length_ang": 1.46, "bond_order": 0.78, "charge": -0.76, "hydrogen_bonds_accepted": 2, "angle_from_the_leaving_atom": 106}, {"atoms": "B6–O8", "group": "OH", "length_ang": 1.441, "bond_order": 0.85, "charge": -0.79, "hydrogen_bonds_accepted": 1, "angle_from_the_leaving_atom": 111}, {"atoms": "B6–F9", "group": "F", "length_ang": 1.429, "bond_order": 0.71, "charge": -0.52, "hydrogen_bonds_accepted": 0, "angle_from_the_leaving_atom": 105}], "other_changing_bonds": [{"atoms": "O5–H18", "length_ang": 1.179, "bond_order": 0.43}, {"atoms": "O10–H18", "length_ang": 1.246, "bond_order": 0.39}]}, {"point": "intermediate 2", "what": "an adduct", "molecules": "BSiH₅O₆F⁻ + 3 H₂O", "free_energy_at_25_C_kJ_per_mol": {"ωB97M-V": 68.0, "PBE0-D3(BJ)": 64.7, "r²SCAN-D4": 57.7, "LC-ωPBE-D3(BJ)": 73.0, "CCSD(T)": 72.5, "ωB97M-V in C-PCM": 63.0}, "energy_without_thermal_terms_by_ωB97M-V_kJ_per_mol": -12.0, "centre": "B6", "centre's_charge": 0.96, "centre's_neighbours": [{"atoms": "B6–O5", "group": "OH(Si), which leaves", "length_ang": 1.595, "bond_order": 0.55, "charge": -0.77, "hydrogen_bonds_accepted": 0}, {"atoms": "B6–O7", "group": "OH", "length_ang": 1.448, "bond_order": 0.81, "charge": -0.78, "hydrogen_bonds_accepted": 1, "angle_from_the_leaving_atom": 105}, {"atoms": "B6–O8", "group": "OH", "length_ang": 1.418, "bond_order": 0.89, "charge": -0.83, "hydrogen_bonds_accepted": 0, "angle_from_the_leaving_atom": 110}, {"atoms": "B6–F9", "group": "F", "length_ang": 1.421, "bond_order": 0.71, "charge": -0.52, "hydrogen_bonds_accepted": 0, "angle_from_the_leaving_atom": 103}]}, {"point": "saddle 4", "what": "Between the two ends of its descents, B6–O5 breaks.", "unstable_mode_per_cm": "222i", "that_mode_mostly_changes": ["O5–B6"], "free_energy_at_25_C_kJ_per_mol": {"ωB97M-V": 74.8, "PBE0-D3(BJ)": 74.5, "r²SCAN-D4": 65.2, "LC-ωPBE-D3(BJ)": 85.2, "CCSD(T)": 80.0, "ωB97M-V in C-PCM": 70.9}, "energy_without_thermal_terms_by_ωB97M-V_kJ_per_mol": -5.6, "centre": "B6", "centre's_charge": 0.99, "centre's_neighbours": [{"atoms": "B6–O5", "group": "OH(Si), which leaves", "length_ang": 1.979, "bond_order": 0.29, "charge": -0.84, "hydrogen_bonds_accepted": 0}, {"atoms": "B6–O7", "group": "OH", "length_ang": 1.401, "bond_order": 0.9, "charge": -0.77, "hydrogen_bonds_accepted": 1, "angle_from_the_leaving_atom": 101}, {"atoms": "B6–O8", "group": "OH", "length_ang": 1.377, "bond_order": 0.98, "charge": -0.8, "hydrogen_bonds_accepted": 0, "angle_from_the_leaving_atom": 102}, {"atoms": "B6–F9", "group": "F", "length_ang": 1.378, "bond_order": 0.78, "charge": -0.48, "hydrogen_bonds_accepted": 0, "angle_from_the_leaving_atom": 97}]}, "the products' complex"], "barrier_at_25_C_kJ_per_mol": {"ωB97M-V": 75.1, "PBE0-D3(BJ)": 74.7, "r²SCAN-D4": 69.8, "LC-ωPBE-D3(BJ)": 85.2, "CCSD(T)": 80.0, "ωB97M-V in C-PCM": 81.0}}, "net_reaction": {"about": "That bond's reaction with the neutral reagent, between separate molecules in the continuum with no explicit water, each at 1 mol/L but for water, which is pure. Against eight measured equilibria, ωB97M-V's net reactions are 28 kJ/mol (109%) too favourable for the four in which HF replaces a borate's OH, and 6 (47%) off on average for the rest. Against the NBS tables (Wagman et al., J. Phys. Chem. Ref. Data 11, Suppl. 2, 1982), ωB97M-V in SMD hydrates a lone HF 14 kJ/mol (43%) too weakly, and a water 4 kJ/mol (16%) too strongly, which by itself makes the side with HF too high.", "smiles": "F + OB(O)O[Si](O)(O)O >> OB(O)F + O[Si](O)(O)O", "free_energy_at_25_C_kJ_per_mol": {"ωB97M-V": -24.8, "PBE0-D3(BJ)": -24.6, "r²SCAN-D4": -27.4, "LC-ωPBE-D3(BJ)": -23.5, "CCSD(T)": -23.3, "ωB97M-V in C-PCM": -20.8}, "energy_without_thermal_terms_by_ωB97M-V_kJ_per_mol": -15.8}, "other_saddles_or_held_points": {"about": "These are the structures' own B3LYP-D4 energies, with no thermal terms, above the reactants' complex. None is on the paths above.", "list": [{"between": ["the reactants' complex", "an adduct"], "is_a_saddle": true, "energy_kJ_per_mol": 28.6, "changing_bonds_ang": ["B–O 1.99"]}, {"between": ["an adduct", "a side reaction's product"], "is_a_saddle": true, "energy_kJ_per_mol": 117.7, "changing_bonds_ang": ["O–B 2.51", "F–H 1.00", "O–H 1.43"]}]}, "starts_in_the_search": 9120, "series": ["B–OSi(OH)₃, with OH or F on the centre, in which what changes is the number of F groups on the centre", "B(OH)₂ bound to a bridge, in which what changes is the group that leaves", "B(OH)₂–OSi(OH)₃ with each etchant"], "structures_ang": {"the separate cluster": ["O 2.422 1.452 0.560", "B 1.533 0.458 0.258", "O 1.956 -0.838 0.142", "O 0.203 0.745 0.060", "Si -1.135 -0.137 -0.262", "O -1.400 -1.011 1.094", "O -0.992 -1.056 -1.603", "O -2.360 0.864 -0.652", "H 2.009 2.328 0.617", "H 2.907 -0.954 0.293", "H -2.158 -1.614 1.121", "H -0.351 -1.783 -1.606", "H -2.633 1.546 -0.021"], "the reactants' complex": ["O -0.902 2.020 -0.595", "Si 0.381 2.057 0.400", "O 0.408 3.599 0.950", "O 1.805 1.717 -0.309", "O 0.137 1.045 1.670", "B -0.011 -0.269 2.032", "O -0.732 -0.581 3.162", "O 0.504 -1.327 1.338", "F 2.103 -0.788 -0.552", "O -1.737 -2.367 -0.041", "O 0.931 -0.965 -2.860", "O -1.510 -0.239 -1.834", "H -1.142 1.158 -1.049", "H 1.157 3.876 1.498", "H 2.007 0.739 -0.438", "H -1.106 0.203 3.590", "H 1.130 -1.104 0.578", "H -0.959 -2.116 0.503", "H -2.487 -2.340 0.572", "H 0.960 -1.886 -3.159", "H 1.421 -0.954 -1.991", "H -0.667 -0.516 -2.272", "H -1.691 -0.964 -1.191"], "saddle 1": ["O 0.289 0.136 -1.862", "Si 1.339 0.096 -0.602", "O 2.101 1.518 -0.380", "O 2.545 -0.975 -0.855", "O 0.456 -0.277 0.730", "B -0.705 -1.014 0.955", "O -1.496 -0.717 2.057", "O -0.725 -2.333 0.490", "F -1.850 -0.166 -0.506", "O 0.359 3.539 -0.044", "O 1.471 -3.474 -0.719", "O -2.043 2.302 0.242", "H -0.647 0.031 -1.523", "H 1.504 2.307 -0.269", "H 2.267 -1.927 -0.848", "H -1.370 0.194 2.358", "H -1.518 -2.822 0.754", "H -0.529 3.101 0.056", "H 0.279 4.093 -0.835", "H 1.929 -4.053 -0.092", "H 0.650 -3.188 -0.253", "H -1.992 1.340 -0.029", "H -2.314 2.289 1.172"], "intermediate 1": ["O 0.671 2.766 -0.304", "Si 0.108 1.408 0.418", "O -0.885 1.970 1.584", "O 1.359 0.545 1.070", "O -0.674 0.432 -0.617", "B -0.248 -0.773 -1.306", "O 0.502 -1.626 -0.352", "O 0.543 -0.413 -2.486", "F -1.426 -1.497 -1.731", "O -1.084 -2.299 1.754", "O -2.053 -0.044 2.949", "O 1.824 1.956 -2.636", "H 1.133 2.601 -1.165", "H -1.329 1.271 2.134", "H 1.380 1.067 -2.657", "H 0.941 -2.372 -0.786", "H 0.880 -1.187 -2.959", "H -0.543 -2.820 2.367", "H -0.481 -2.091 0.993", "H -1.772 -0.073 3.876", "H -1.689 -0.873 2.542", "H 1.487 2.426 -3.414", "H 1.356 -0.376 0.725"], "saddle 2": ["O -2.520 -1.803 0.931", "Si -0.886 -1.674 0.680", "O -0.110 -1.432 2.128", "O -0.558 -3.228 0.214", "O -0.480 -0.529 -0.347", "B -0.376 1.504 0.667", "O -0.141 2.206 -0.487", "O 0.598 1.276 1.601", "F -1.663 1.407 1.141", "O 1.937 -0.558 -1.358", "O 3.034 1.102 0.475", "O -1.858 0.752 -2.174", "H -2.986 -0.970 1.094", "H 0.262 -0.528 2.192", "H 0.374 -3.456 0.090", "H -0.837 2.033 -1.155", "H 1.516 1.297 1.219", "H 1.874 -0.189 -2.251", "H 0.992 -0.552 -1.000", "H 2.717 0.523 -0.269", "H 3.323 1.925 0.053", "H -1.414 0.149 -1.503", "H -2.797 0.745 -1.940"], "the products' complex": ["O 0.817 -0.346 2.558", "Si 0.743 0.129 1.010", "O 2.284 0.395 0.524", "O 0.051 -1.060 0.094", "O -0.157 1.496 0.878", "B 0.671 1.185 -2.524", "O 0.032 2.223 -1.711", "O 2.060 1.000 -2.093", "F 0.653 1.587 -3.917", "O -2.248 -2.180 1.107", "O -0.066 -0.077 -2.380", "O -1.433 -1.394 3.599", "H 0.004 -0.728 2.988", "H 2.339 0.637 -0.440", "H -0.053 -0.793 -0.865", "H 0.488 3.072 -1.805", "H 2.512 0.343 -2.642", "H -3.002 -1.663 0.783", "H -1.458 -1.786 0.662", "H -0.167 1.865 -0.047", "H -0.981 0.016 -2.681", "H -1.828 -1.742 2.759", "H -1.260 -2.178 4.143"], "saddle 3": ["O -0.905 0.946 -2.835", "Si -1.051 0.059 -1.442", "O -1.581 -1.392 -1.707", "O -1.951 0.923 -0.344", "O 0.511 0.067 -0.754", "B 1.186 1.354 -0.290", "O 0.425 1.815 0.868", "O 1.186 2.351 -1.329", "F 2.513 0.971 0.073", "O 0.963 -1.763 0.770", "O -1.058 -3.274 -0.008", "O 0.435 -0.113 2.817", "H -0.353 1.739 -2.711", "H -1.789 -3.332 0.624", "H 0.390 0.650 2.187", "H 0.672 2.714 1.126", "H 1.848 2.152 -2.006", "H 0.758 -0.842 -0.044", "H 0.756 -1.309 1.635", "H 0.221 -2.422 0.600", "H -1.330 -2.553 -0.677", "H -0.457 -0.191 3.187", "H -1.388 1.451 0.259"], "intermediate 2": ["O -1.186 0.592 -2.628", "Si -0.792 0.945 -1.069", "O -1.866 0.352 -0.082", "O -0.427 2.539 -0.947", "O 0.743 0.196 -0.804", "B 1.841 0.544 0.299", "O 1.798 1.985 0.424", "O 1.610 -0.205 1.481", "F 3.052 0.110 -0.304", "O 0.525 -2.340 -1.167", "O -1.922 -2.304 -0.020", "O -0.974 0.261 2.416", "H -0.608 0.936 -3.326", "H -1.956 -1.299 -0.013", "H -1.099 1.134 2.817", "H 1.860 2.254 1.350", "H 0.737 -0.006 1.887", "H 0.728 -0.818 -0.967", "H 1.177 -2.824 -0.638", "H -0.350 -2.485 -0.712", "H -1.912 -2.563 0.914", "H -1.370 0.335 1.497", "H 0.393 2.664 -0.409"], "saddle 4": ["O -1.704 0.235 -2.402", "Si -1.104 0.746 -0.947", "O -1.763 -0.095 0.220", "O -1.313 2.385 -0.898", "O 0.573 0.584 -0.971", "B 1.735 1.405 0.404", "O 0.963 2.514 0.772", "O 1.961 0.345 1.253", "F 2.781 1.715 -0.438", "O 1.198 -2.025 -1.178", "O -1.132 -2.662 0.089", "O -0.408 -0.153 2.486", "H -1.375 0.682 -3.196", "H -1.444 -1.705 0.132", "H -0.499 -1.054 2.832", "H 0.508 2.384 1.616", "H 1.160 0.121 1.792", "H 0.886 -0.360 -1.066", "H 1.944 -2.247 -0.600", "H 0.395 -2.381 -0.714", "H -1.767 -3.116 -0.484", "H -0.962 -0.136 1.643", "H -0.634 2.818 -0.345"]}, "run_times": ["search by a learned potential (OrbMol-v2) plus a model of solvation, 3 runs (10 to 23 atoms): 170 to 1,433 s each on 16 vCPUs (AMD EPYC, Intel Xeon).", "convergence of saddles, with the descents to their ends, by B3LYP-D4 in C-PCM water, in PySCF, 10 runs (23 atoms): 80 to 694 s each on 8 vCPUs (AMD EPYC, Intel Xeon).", "relaxation of the lowest candidates by B3LYP-D4 in C-PCM water, in PySCF, 4 runs (23 atoms): 336 to 453 s each on 8 vCPUs (AMD EPYC).", "vibrations by B3LYP-D4 in C-PCM water, in PySCF, 9 runs (13 to 23 atoms): 165 to 729 s each on 16 vCPUs (AMD EPYC, Intel Xeon).", "relaxation of the lowest candidates by B3LYP-D4 in C-PCM water, in PySCF, 5 runs (2 to 13 atoms): 12 to 233 s each on 4 vCPUs (AMD EPYC, Intel Xeon).", "vibrations by B3LYP-D4 in C-PCM water, in PySCF, 4 runs (2 to 10 atoms): 7 to 75 s each on 4 vCPUs (AMD EPYC, Intel Xeon).", "search by a learned potential (OrbMol-v2) plus a model of solvation, 3 runs (2 to 9 atoms): 11 to 208 s each on 4 vCPUs (AMD EPYC).", "def2-TZVPD single points in PySCF, in four functionals in SMD water, and in ωB97M-V also in C-PCM and a vacuum, 13 runs (2 to 23 atoms): 11 to 710 s each on 4 vCPUs (AMD EPYC, Intel Xeon)."]}